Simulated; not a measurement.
{"formula": "Mg2SnO4", "space_group": "Imma", "property": "point defect", "of": {"defect": "Li on Mg's site", "site": ["Mg", "4e", 0, 0.25, 0.6371]}, "method": {"name": "HSE06 supercell at one k-point, with the atoms held where r²SCAN left them after a search in PBEsol, and corrected for its size", "program": "VASP 6.6.1, with our DFT code for the band gap and the permittivities, and pydefect 0.10.1 for the correction", "known_error": "Only two deep acceptors' levels were checked, which were 0.06 and 0.13 eV deeper than measured; it binds localised holes less deeply than our study in r²SCAN, by up to 2 eV in the widest gaps."}, "notes": ["Only the nearest neighbours are listed, so longer bonds may be left out.", "The remaining notes are on the crystal's structure and ground state.", "The gap in r²SCAN is typically 20 to 30% too narrow, by our tests."], "caution": "Some of these results are doubtful; see the notes after them.", "values": {"host_band_gap_eV": 4.48, "stable_charges": [0, -1], "further_charges_may_be_stable": true, "transition_levels": [{"charges": "0/-1", "above_valence_band_eV": 0.98, "below_conduction_band_eV": 3.5}]}, "structure": {"cell": {"a": 6.046, "b": 6.216, "c": 8.596}, "sites": [["Mg", "4c", 0.25, 0.25, 0.25], ["Mg", "4e", 0, 0.25, 0.6371], ["Sn", "4a", 0, 0, 0], ["O", "8h", 0, 0.0181, 0.2357], ["O", "8i", 0.2334, 0.25, 0.0037]], "relaxed_in": "r²SCAN", "starting_structure": "a calculated one from the Materials Project"}, "ground_state": {"method": "r²SCAN", "program": "our DFT code", "energy_above_hull_meV_per_atom": 10, "magnetic_order": "none"}, "notes_on_the_results": {"notes": ["Charges from +3 to −1 were calculated, in a supercell of 84 atoms whose images lie 10.5 Å apart. There, at one mean-value k-point, away from Γ, VASP relaxed 16 defect structures with PBEsol, and then, with r²SCAN, the best at each charge that the defect held. A relaxation stops, often at its first step in the second functional, once it is predicted to gain under 4 meV more in the first or 8 meV in the second, and that gain is counted. One that runs out of steps may have up to 50 meV left. The size correction (after Kumagai and Oba) uses a static permittivity of 7.5 to 8.8 by axis. Of two sites it is on the one that is lowest at a charge of −1, by 0.23 eV in PBEsol. Its other charges were started only there, and on another site its levels may differ.", "VASP then ran HSE06 on two of the defect's structures and on the perfect cell, with the atoms held. Those are the states that were stable in r²SCAN or might become so, and the hybrid hasn't tested any other charge. The valence-band top is the perfect cell's highest level, moved by r²SCAN's step from its k-point to the true top, and the gap of 4.5 eV is HSE06's by our DFT code. These values leave out spin–orbit coupling, which hardly changes the ground state's gap.", "As the Fermi level rises through the gap, the defect's charge goes from 0 to −1. (0/−1) lies 0.98 eV above the valence-band top and 3.50 eV below the conduction-band bottom. No positive state was found to be stable in the gap (but no starting structure put a second hole into the first one's distortion).", "Counting from the valence-band top, the study from r²SCAN's energies, in the same gap, has (0/−1) at 1.64 eV. That study's energy at a charge of 0 isn't plain r²SCAN's, whose self-interaction tends to spread a carrier. The trapped hole's energy is taken from its orbital, as calculated in the same structure without that carrier.", "At a charge of −1, it has 4 O at 2.03 to 2.08 Å, where Mg had 4 O at 2.00 Å. At a charge of 0, with one unpaired electron and 79% of the atoms' spin on one O, it has 4 O at 1.98 to 2.11 Å, where Mg had 4 O at 2.00 Å.", "With self-interaction taken out, the study in r²SCAN traps a hole 1.64 eV from the valence-band top, at a charge of 0. Methods can differ by half an eV or more on such a carrier, even on one structure.", "HSE06 often makes so wide a gap too narrow, by a few tenths of an eV or, in the widest, by over 2 eV, so levels may lie further from one edge or both than is given, and one just inside the true gap may be missed.", "The remaining notes are on the crystal's structure and ground state.", "The crystal lies 10 meV per atom above another structure of this formula, one from Alexandria in space group P4_122."]}, "run_times": {"this_property": ["Our DFT code, r²SCAN single point (14 atoms, 4×4×4 k-mesh): 9 s on 4 vCPUs (AMD EPYC).", "Our DFT code, HSE06 single point with band energies (14 atoms, 3×3×3 k-mesh, bands at 1 k-point): 14 s on 16 vCPUs (AMD EPYC).", "Our DFT code, r²SCAN single point with band energies (14 atoms, 5×5×5 k-mesh, bands at 4 k-points): 11 s on 4 vCPUs (AMD EPYC).", "Our DFT code, r²SCAN DFPT Γ-point phonons, permittivity and Born charges with their ground state (14 atoms, 4×4×4 k-mesh, further k-points of its own for the field's response): 23 s on 16 vCPUs (AMD EPYC).", "pydefect, finite-size charge corrections, 22 runs: 2 to 5 s each on 4 vCPUs (AMD EPYC), summing to 76 s.", "Its runs, timed or not, include those on the perfect crystal, and the semilocal search for the defect's structures."]}}